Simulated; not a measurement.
{"formula": "LaNiB3O7", "space_group": "Cmme", "property": "magnetic ground state among collinear orders", "method": {"name": "r²SCAN+U (U = 2.4 eV on Ni)", "program": "dft", "known_error": "On oxides and halides with a U in our tests, it told rightly whether a magnet has a net moment or is an antiferromagnet in 158 of 184, missed measured ordered moments by 0.3 μB on average, and gave an order to 10 of 11 that really have none. Its competing phases and elements may have used one too. Put on one zero, their energies agreed within 0.13 meV per atom in nine of ten, but about one magnetic run in fifty ended in another state."}, "notes": ["The moments are spins alone, and a site's is that within a sphere whose radius is about 0.4 of its atom's shortest bond.", "A label such as O2 counts that element's sites, in the structure's order.", "In our tests on oxides of divalent Mn or Ni, the gap in r²SCAN with a U was mostly too narrow, by up to 1.8 eV."], "caution": "Some of these results are doubtful; see the notes after them.", "values": {"magnetic_order": "antiferromagnetic", "kind_of_order_is_decided_in_this_method": true, "net_moment_μB_per_formula_unit": 0.0, "site_moments_μB": {"Ni": [1.68, -1.68], "O2": [0.03, -0.03], "O3": [0.03, -0.03]}, "list_of_orders": [{"order": "the ground state's order (spins opposed in all of the Ni–Ni pairs at 4.02 Å, none at 4.61 Å and all at 5.92 Å)", "energy_meV_per_magnetic_atom": -5.1}, {"order": "spins opposed in none of the Ni–Ni pairs at 4.02 Å, all at 4.61 Å and all at 5.92 Å", "energy_meV_per_magnetic_atom": -5.0}, {"order": "spins opposed in all of the Ni–Ni pairs at 4.02 Å, none at 4.61 Å and none at 5.92 Å", "energy_meV_per_magnetic_atom": -4.7}, {"order": "spins opposed in none of the Ni–Ni pairs at 4.02 Å, all at 4.61 Å and none at 5.92 Å", "energy_meV_per_magnetic_atom": -4.6}, {"order": "parallel spins", "energy_meV_per_magnetic_atom": 0}]}, "structure": {"cell": {"a": 8.032, "b": 11.842, "c": 4.605}, "sites": [["La", "4e", 0.25, 0.25, 0], ["Ni", "4c", 0, 0, 0], ["B", "4b", 0.25, 0, 0.5], ["B", "8m", 0, 0.135, 0.4598], ["O", "4g", 0, 0.25, 0.3258], ["O", "8m", 0, 0.1398, 0.7636], ["O", "16o", 0.1475, 0.0758, 0.3177]], "relaxed_in": "r²SCAN+U (U = 2.4 eV on Ni)", "starting_structure": "a calculated one from the Open Quantum Materials Database"}, "ground_state": {"method": "r²SCAN+U", "program": "dft", "energy_above_hull_meV_per_atom": 0}, "notes_on_the_results": {"notes": ["By their coarse meshes of k-points, the list's energies can be several meV off.", "Spins are opposed in all of the Ni–Ni pairs at 4.02 Å and in none at 4.61 Å. The spins form alternating (110) layers, 3.3 Å apart.", "This is the lowest state found from 11 collinear starts. The list's distances and energies, per Ni, are from rougher runs with fewer k-points, on the structure relaxed from parallel spins. With the full k-points, and relaxed only where that promised a gain, this state lies 5.1 meV per Ni below parallel spins. Relaxing this order promised next to no gain, so its structure is the one to which the parallel start relaxed. The list leaves out further states, from −2.6 up."]}}